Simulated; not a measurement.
{"formula": "InGeIrO6", "space_group": "P-31c", "property": "band gap and magnetic moments under pressure", "method": {"name": "r²SCAN, from cells of slightly less and more volume with the shape and atoms relaxed, at 0 K", "program": "dft", "known_error": "In our tests of r²SCAN on nine mostly stiff crystals without moments, the gap's dE/d ln V was on average 1.0 eV from the measured one and its dE/dP 7 meV per GPa, though a soft crystal's error per GPa can be many times that, and those tests say nothing of a magnet's slopes."}, "notes": ["The remaining notes are on the crystal's structure and ground state.", "With spin–orbit coupling a gap in r²SCAN is usually too narrow, so it needn't be nearer the real one than the gap without.", "The magnetic orders were compared without spin–orbit coupling, which is strong on Ir, and can change which is lowest.", "r²SCAN can choose the wrong magnetic order, or give one to a crystal that really has none."], "caution": "Some of these results are doubtful; see the notes after them.", "values": {"gap_slope_with_pressure_meV_per_GPa": -2.6, "gap_slope_with_log_volume_eV": 0.45, "least_direct_gap_slope_with_log_volume_eV": 0.03, "log_moment_slope_with_log_volume": 0.23, "hydrostatic_bulk_modulus_GPa": 178}, "structure": {"cell": {"a": 5.054, "c": 9.058}, "sites": [["In", "2b", 0, 0, 0], ["Ge", "2c", "1/3", "2/3", 0.25], ["Ir", "2d", "2/3", "1/3", 0.25], ["O", "12i", 0.0095, 0.3615, 0.1367]], "relaxed_in": "r²SCAN", "starting_structure": "a calculated one from the Alexandria database"}, "ground_state": {"method": "r²SCAN", "program": "dft", "energy_above_hull_meV_per_atom": 37, "band_gap_eV": 0.15, "band_gap_with_spin_orbit_eV": 0.0, "magnetic_order": "antiferromagnetic"}, "notes_on_the_results": {"notes": ["With 1% less and more volume (steps of 0.01 in ln V), and the shape and atoms relaxed, in the same magnetic order, the pressure changes by +1.82 and −1.73 GPa, which is a bulk modulus of 178 GPa. Each 1% of volume changes a by 0.20% and c by 0.61%.", "The r²SCAN gap changes by −5 meV when squeezed and by +5 meV when stretched, so dE/d ln V is 0.45 eV and dE/dP is −2.6 meV per GPa.", "The least direct gap changes by 0 meV when squeezed and by 0 meV when stretched, so its dE/d ln V is 0.03 eV and its dE/dP is −0.2 meV per GPa.", "The integral of the spin density's size, which is 0.22 μB per atom, changes by −0.23% when squeezed and by +0.23% when stretched, so d ln m/d ln V is 0.23.", "A slope of under 1 eV in the volume is within the method's error, so even its sign is unsure.", "Spin–orbit coupling closes the gap in r²SCAN, so these values, which leave it out, may be far off.", "The remaining notes are on the crystal's structure and ground state.", "Without a U, the gap in r²SCAN of a compound with moments on an open d shell can be several times too narrow.", "By the formula's charges, its Ir has four 5d electrons, and in an octahedron spin–orbit coupling usually leaves such an ion with no moment (J = 0). So the real crystal may well have no moments on Ir, and no order of them. In our tests K₂OsBr₆ and Ba₂YIrO₆ kept their moments even with the coupling, though both are really non-magnetic (Warzanowski et al., doi:10.1103/PhysRevB.108.125120, 2023; and Hammerath et al., arXiv:1707.06027, 2017)."]}, "run_times": {"this_property": ["r²SCAN relaxation in a fixed cell, 5 runs (18 atoms, 256 k-points, spin-polarised): from 23 s (1 step) to 38 s (4 steps) on 16 vCPUs (AMD EPYC), summing to 2.3 min.", "r²SCAN single point with band energies, 3 runs (18 atoms, 256 k-points, bands at 77 k-points, spin-polarised): 26 to 53 s each on 16 vCPUs, summing to 1.8 min.", "Together these used 66 vCPU-minutes."]}}